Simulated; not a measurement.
{"formula": "VP3O9", "space_group": "Cc", "property": "electronic permittivity and Born charges", "method": {"name": "HSE06 perturbation theory, with the ions held, on the structure from r²SCAN+U (U = 1 eV on V), in its magnetic order", "program": "dft", "known_error": "In our tests of HSE06 on 15 magnetic insulators, beside four in which it gave no value or didn't finish, the electronic permittivity was typically 6% from the measured one, and no crystal's mean error was much over 10%, except in two compounds of Eu, whose values were 20 and 51% too high."}, "notes": ["The indices and the reflectance, at normal incidence, hold well below the gap and above the vibrations, and the polarisability is by Clausius and Mossotti's relation. A single permittivity is a mean over directions, and the single index and the reflectance follow from the mean electronic permittivity. The principal indices are listed lowest first, and the birefringence is their spread.", "Tensors have x along a and y in the plane of a and b, and a Born tensor is that of the atom at its site's listed position, with a row for each direction of the field. An element's sites are numbered in the structure's order.", "The structure's stability wasn't tested in HSE06.", "The remaining notes are on the crystal's structure and ground state.", "In our tests on oxides, the gap in r²SCAN with a U missed measured ones by 0.5 eV on average, and was about as often too wide as too narrow.", "r²SCAN+U can choose the wrong magnetic order, or give one to a crystal that really has none."], "caution": "The crystal's structure or ground state is in some doubt; see the notes after the results.", "structure": {"cell": {"a": 13.242, "b": 19.169, "c": 9.473, "beta": 127.19}, "sites": [["V", "4a", 0, 0.0796, 0], ["V", "4a", 0.0034, 0.4116, 0.0035], ["V", "4a", 0.4812, 0.2553, 0.9666], ["P", "4a", 0.1287, 0.1958, 0.303], ["P", "4a", 0.1294, 0.1365, 0.8091], ["P", "4a", 0.146, 0.4728, 0.8382], ["P", "4a", 0.2253, 0.3552, 0.7098], ["P", "4a", 0.2529, 0.3135, 0.2546], ["P", "4a", 0.2653, 0.0197, 0.7743], ["P", "4a", 0.348, 0.1369, 0.6541], ["P", "4a", 0.3522, 0.1978, 0.1529], ["P", "4a", 0.3651, 0.4691, 0.6807], ["O", "4a", 0.0179, 0.214, 0.2987], ["O", "4a", 0.0283, 0.1094, 0.818], ["O", "4a", 0.0476, 0.4644, 0.8666], ["O", "4a", 0.0914, 0.1703, 0.6419], ["O", "4a", 0.0987, 0.163, 0.1381], ["O", "4a", 0.1295, 0.4695, 0.2211], ["O", "4a", 0.1288, 0.3086, 0.5641], ["O", "4a", 0.1343, 0.3374, 0.083], ["O", "4a", 0.1534, 0.0183, 0.1232], ["O", "4a", 0.1548, 0.4007, 0.7652], ["O", "4a", 0.22, 0.2609, 0.3525], ["O", "4a", 0.2177, 0.1445, 0.4625], ["O", "4a", 0.2171, 0.1897, 0.9669], ["O", "4a", 0.2282, 0.076, 0.8579], ["O", "4a", 0.2639, 0.4083, 0.6202], ["O", "4a", 0.2824, 0.4761, 0.0251], ["O", "4a", 0.3285, 0.0616, 0.7017], ["O", "4a", 0.3343, 0.2702, 0.2151], ["O", "4a", 0.3403, 0.3667, 0.3878], ["O", "4a", 0.34, 0.324, 0.873], ["O", "4a", 0.3565, 0.1887, 0.7781], ["O", "4a", 0.3678, 0.0209, 0.4307], ["O", "4a", 0.374, 0.1422, 0.278], ["O", "4a", 0.3978, 0.499, 0.8497], ["O", "4a", 0.4524, 0.2095, 0.1293], ["O", "4a", 0.4557, 0.1355, 0.6435], ["O", "4a", 0.4736, 0.4459, 0.6845]], "relaxed_in": "r²SCAN+U (U = 1 eV on V)", "starting_structure": "a measured one from the Crystallography Open Database"}, "values": {"electronic_permittivity": 2.74, "refractive_index": 1.66, "principal_refractive_indices": [1.651, 1.654, 1.665], "birefringence": 0.014, "reflectance_below_the_gap": 0.061, "electronic_polarisability_Å3_per_formula_unit": 14.0, "electronic_permittivity_tensor": [[2.77, 0, 0], [0, 2.73, 0], [0, 0, 2.74]], "born_charges_e": [{"site": "V1", "mean": 3.89, "tensor": [[3.84, -0.27, -0.06], [-0.23, 4.02, -0.02], [0.74, 0.49, 3.83]]}, {"site": "V2", "mean": 3.88, "tensor": [[4.04, 0.1, -0.37], [-0.12, 3.73, 0.17], [0.42, -0.28, 3.88]]}, {"site": "V3", "mean": 3.9, "tensor": [[3.92, -0.07, -0.37], [-0.14, 3.9, 0.07], [0.52, 0.1, 3.89]]}, {"site": "P1", "mean": 3.99, "tensor": [[4.08, 0.11, 0.51], [-0.29, 3.89, 0.56], [-0.71, -0.34, 4.0]]}, {"site": "P2", "mean": 3.99, "tensor": [[4.14, 0.06, 0.47], [0.06, 3.76, -0.46], [-0.64, 0.35, 4.08]]}, {"site": "P3", "mean": 4.02, "tensor": [[4.13, -0.56, -0.17], [0.51, 3.86, 0.3], [-0.42, -0.31, 4.08]]}, {"site": "P4", "mean": 4.1, "tensor": [[4.03, 0.26, 0.52], [-0.24, 4.5, -0.14], [0.03, 0.29, 3.77]]}, {"site": "P5", "mean": 4.11, "tensor": [[4.05, 0.38, 0.58], [-0.3, 4.51, -0.26], [0.03, 0.38, 3.75]]}, {"site": "P6", "mean": 4.14, "tensor": [[4.06, -0.19, 0.49], [0.22, 4.55, -0.1], [0.1, -0.09, 3.81]]}, {"site": "P7", "mean": 4.04, "tensor": [[4.08, 0.67, 0.05], [-0.65, 3.92, -0.12], [-0.46, 0.22, 4.1]]}, {"site": "P8", "mean": 4.04, "tensor": [[4.16, -0.56, -0.07], [0.43, 3.87, 0.26], [-0.4, -0.28, 4.08]]}, {"site": "P9", "mean": 3.93, "tensor": [[3.97, 0.05, 0.55], [-0.24, 3.77, 0.64], [-0.77, -0.33, 4.05]]}, {"site": "O1", "mean": -1.7, "tensor": [[-2.59, 0.44, 0.45], [0.7, -1.21, -0.3], [0.65, -0.2, -1.29]]}, {"site": "O2", "mean": -1.66, "tensor": [[-2.51, -0.61, 0.5], [-0.53, -1.18, 0.22], [0.58, 0.16, -1.29]]}, {"site": "O3", "mean": -1.75, "tensor": [[-2.74, -0.57, 0.67], [-0.62, -1.23, 0.2], [0.68, 0.34, -1.28]]}, {"site": "O4", "mean": -1.75, "tensor": [[-1.13, 0.08, -0.05], [-0.1, -1.74, 1.05], [0.22, 1.02, -2.38]]}, {"site": "O5", "mean": -1.77, "tensor": [[-1.16, -0.04, 0.01], [0.11, -1.99, -1.12], [0.22, -1.03, -2.15]]}, {"site": "O6", "mean": -1.71, "tensor": [[-1.13, -0.04, 0.05], [0.22, -1.85, -0.94], [0.17, -1.06, -2.16]]}, {"site": "O7", "mean": -1.77, "tensor": [[-1.63, -0.7, -0.76], [-0.66, -1.92, -0.86], [-0.64, -0.77, -1.75]]}, {"site": "O8", "mean": -1.74, "tensor": [[-1.65, 0.56, -0.83], [0.68, -1.75, 0.79], [-0.69, 0.56, -1.83]]}, {"site": "O9", "mean": -1.79, "tensor": [[-1.7, 0.67, -0.91], [0.69, -1.81, 0.83], [-0.8, 0.67, -1.86]]}, {"site": "O10", "mean": -1.89, "tensor": [[-1.98, 1.19, 0.49], [1.11, -2.49, -0.62], [0.52, -0.62, -1.19]]}, {"site": "O11", "mean": -1.85, "tensor": [[-2.01, -1.24, 0.14], [-1.13, -2.41, 0.18], [0.37, 0.32, -1.14]]}, {"site": "O12", "mean": -1.86, "tensor": [[-1.25, 0.24, -0.73], [0.38, -1.35, 0.83], [-0.58, 0.8, -2.98]]}, {"site": "O13", "mean": -1.86, "tensor": [[-1.31, -0.26, -0.72], [-0.37, -1.37, -0.86], [-0.63, -0.82, -2.9]]}, {"site": "O14", "mean": -1.88, "tensor": [[-2.13, 1.27, 0.09], [1.23, -2.41, -0.13], [0.3, -0.3, -1.09]]}, {"site": "O15", "mean": -1.85, "tensor": [[-2.07, -1.23, 0.07], [-1.17, -2.32, 0.1], [0.32, 0.28, -1.14]]}, {"site": "O16", "mean": -1.81, "tensor": [[-1.27, -0.21, -0.69], [-0.34, -1.34, -0.76], [-0.56, -0.74, -2.83]]}, {"site": "O17", "mean": -1.88, "tensor": [[-1.96, -1.17, 0.46], [-1.09, -2.53, 0.57], [0.53, 0.56, -1.16]]}, {"site": "O18", "mean": -1.89, "tensor": [[-2.09, 1.21, 0.37], [1.19, -2.47, -0.48], [0.47, -0.54, -1.11]]}, {"site": "O19", "mean": -1.79, "tensor": [[-1.65, -0.74, -0.79], [-0.66, -1.98, -0.87], [-0.7, -0.81, -1.75]]}, {"site": "O20", "mean": -1.75, "tensor": [[-1.63, 0.59, -0.8], [0.73, -1.8, 0.85], [-0.73, 0.59, -1.81]]}, {"site": "O21", "mean": -1.74, "tensor": [[-1.17, -0.08, 0.04], [0.22, -1.98, -1.05], [0.19, -1.03, -2.07]]}, {"site": "O22", "mean": -1.77, "tensor": [[-1.64, -0.68, -0.73], [-0.7, -1.91, -0.86], [-0.66, -0.71, -1.76]]}, {"site": "O23", "mean": -1.71, "tensor": [[-1.12, 0.07, 0], [-0.19, -1.79, 0.97], [0.17, 1.01, -2.22]]}, {"site": "O24", "mean": -1.79, "tensor": [[-1.15, -0.09, -0.07], [0.13, -1.92, -1.13], [0.22, -1.03, -2.31]]}, {"site": "O25", "mean": -1.72, "tensor": [[-2.67, -0.52, 0.67], [-0.53, -1.18, 0.2], [0.68, 0.3, -1.33]]}, {"site": "O26", "mean": -1.73, "tensor": [[-2.74, 0.35, 0.55], [0.66, -1.21, -0.22], [0.59, -0.29, -1.24]]}, {"site": "O27", "mean": -1.63, "tensor": [[-2.4, 0.46, 0.38], [0.63, -1.17, -0.27], [0.64, -0.16, -1.32]]}]}, "ground_state": {"method": "r²SCAN+U", "program": "dft", "energy_above_hull_meV_per_atom": 0, "magnetic_order": "ferromagnetic", "kind_of_order_is_decided_in_this_method": false}, "notes_on_the_results": {"notes": ["The remaining notes are on the crystal's structure and ground state.", "The magnetic order is undecided, since the lowest states are too close to rank with confidence."]}, "run_times": {"this_property": ["HSE06 single point (78 atoms, 6 k-points, spin-polarised): 2.0 h on 16 vCPUs (AMD EPYC).", "HSE06 DFPT permittivity and Born charges with their ground state (78 atoms, 6 k-points, further k-points of its own for the field's response, spin-polarised): 50 min on 32 vCPUs (Intel Xeon).", "Together these used 58 vCPU-hours."]}}